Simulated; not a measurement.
{"formula": "PdAg2Zn3", "space_group": "P4/mmm", "property": "relaxed structure and formation energy", "method": {"name": "r²SCAN", "program": "dft", "known_error": "On alloys and other crystals with few anions or none in our tests, it missed measured formation enthalpies by 0.05 eV per atom and volumes by 1.5% on average. Its competing phases and elements may have used any of our builds. Put on one zero, their energies agreed within 0.13 meV per atom in nine of ten, but about one magnetic run in fifty ended in another state."}, "notes": ["A learned potential took the relaxation's first steps, and DFT finished it. No distortion of lower symmetry was looked for, except any that an order of spins or orbitals brings, so the crystal may be unstable against one.", "The hull is built from a list of measured and predicted phases of these elements, in the same method. Most of those were relaxed by a learned potential and then loosely by DFT, which in a few left the potential's cell as it was.", "In our tests the cohesive energies of 22 transition metals missed by 0.4 eV per atom on average, and a compound carries its elements' errors in proportion.", "The states at the Fermi level are averaged over about 0.1 eV.", "A label such as Zn1 counts that element's sites, in the structure's order.", "The formation energy is relative to fcc Pd (ferromagnetic in r²SCAN, unlike the real metal; the moments lower that metal by about 10 meV per Pd atom), fcc Ag and hcp Zn.", "Our list of phases has no other structure of this formula, so none was compared."], "values": {"formation_energy_eV_per_atom": -0.213, "energy_above_hull_meV_per_atom": 37, "cohesive_energy_eV_per_atom": 2.59, "band_gap_eV": 0.0, "states_at_fermi_level_per_eV_per_atom": 0.29, "unenhanced_sommerfeld_coefficient_mJ_per_K2_per_mol_of_atoms": 0.68, "density_g_per_cm3": 9.55, "volume_Å3_per_atom": 15.01, "magnetic_order": "none", "dimensions_of_bonding": 3, "is_polar": false, "nearest_neighbours_Å": {"Pd–Zn": 2.61, "Ag–Zn": 2.73}, "neighbours": {"Pd": "8 Zn at 2.61 Å and 4 Pd at 3.05 Å", "Ag": "8 Zn (4 at 2.73 and 4 at 2.74 Å) and 4 Ag at 3.05 Å", "Zn1": "8 Ag at 2.74 Å and 4 Zn at 3.05 Å", "Zn2": "4 Pd at 2.61 Å, 4 Ag at 2.73 Å and 5 Zn (1 at 2.96 and 4 at 3.05 Å)"}, "shortest_distances_of_other_pairs_Å": {"Pd–Ag": 3.17}, "lowest_mixture_of_other_formulas": [{"formula": "PdZn3", "space_group": "I4/mmm", "share_of_atoms": 0.667, "formation_energy_eV_per_atom": -0.376, "structure_is_from": "the Materials Project"}, {"formula": "Ag", "share_of_atoms": 0.333}], "energy_above_that_mixture_meV_per_atom": 37}, "structure": {"cell": {"a": 3.047, "c": 9.703}, "sites": [["Pd", "1a", 0, 0, 0], ["Ag", "2g", 0, 0, 0.3262], ["Zn", "1d", 0.5, 0.5, 0.5], ["Zn", "2h", 0.5, 0.5, 0.1526]], "relaxed_in": "r²SCAN", "before_relaxation": {"source": "a calculated one from the Alexandria database", "space_group": "P4/mmm", "cell": {"a": 3.065, "c": 9.973}, "sites": [["Pd", "1a", 0, 0, 0], ["Ag", "2g", 0, 0, 0.3272], ["Zn", "1d", 0.5, 0.5, 0.5], ["Zn", "2h", 0.5, 0.5, 0.1536]]}}, "notes_on_the_results": {"notes": ["No lower state came from starting with parallel or opposed spins."]}, "run_times": {"relaxation_and_ground_state": ["The learned potential PET-MAD, first guess at the structure, which DFT may not use (6 atoms): 15 s on 4 vCPUs (AMD EPYC).", "r²SCAN single point, 12 runs: from 4 s (6 atoms, 392 k-points, light settings) to 14 s (12 atoms, 200 k-points, spin-polarised, light settings) on 4 vCPUs (AMD EPYC), summing to 1.7 min.", "r²SCAN relaxation, 5 runs (6 atoms): from 22 s (400 k-points, 9 steps) to 35 s (432 k-points, 8 steps) on 4 vCPUs (AMD EPYC), summing to 2.5 min.", "r²SCAN relaxation (6 atoms, 972 k-points, 10 steps): 16 s on 16 vCPUs (AMD EPYC).", "r²SCAN single point with band energies (6 atoms, 486 k-points, bands at 234 k-points): 11 s on 4 vCPUs (AMD EPYC).", "Together these used 23 vCPU-minutes."]}}